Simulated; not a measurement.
{"formula": "HgZn3Te4", "space_group": "Pmn2_1", "property": "point defect", "of": {"defect": "Li on Hg's site"}, "method": {"name": "r²SCAN+rVV10 supercell at one k-point, searched from several starting structures in PBEsol, corrected for its size, and set against HSE06's band edges", "program": "VASP 6.6.1, with our DFT code for the band edges and the permittivity, and pydefect 0.10.1 for the correction", "known_error": "Twenty-four acceptors' levels were 0.26 eV from measured ones on average, and mostly too deep; formation energies were 0.5 eV off for Schottky and Frenkel pairs, nearly all in halides, and a like calculation of neutral oxygen vacancies was 0.8 eV off."}, "notes": ["Charges from +1 to −1 were calculated, in a supercell of 48 atoms whose images lie 10.4 Å apart. There, at one mean-value k-point, away from Γ, VASP relaxed eight defect structures with PBEsol, and then, with r²SCAN+rVV10, the best at each charge that the defect held. A relaxation stops, often at its first step in the second functional, once it is predicted to gain under 4 meV more in the first or 8 meV in the second, and that gain is counted. One that runs out of steps may have up to 50 meV left. The size correction (after Kumagai and Oba) uses a static permittivity of 11.6 to 12.3 by axis.", "Only the nearest neighbours are listed, so longer bonds may be left out.", "The remaining notes are on the crystal's structure and ground state.", "Without spin–orbit coupling, a narrow gap in r²SCAN+rVV10 of a compound of Sb, Te, Hg or Tl can be too wide as well as too narrow.", "With spin–orbit coupling a gap in r²SCAN+rVV10 is usually too narrow, so it needn't be nearer the real one than the gap without."], "values": {"host_band_gap_eV": 1.64, "stable_charges": [0, -1], "transition_levels": [{"charges": "0/-1", "above_valence_band_eV": 0.05, "below_conduction_band_eV": 1.59, "kind": "shallow acceptor"}], "formation_energy_with_fermi_level_at_valence_band_top_eV": {"0": 0.66, "-1": 0.7}, "formation_energy_with_fermi_level_in_mid_gap_eV": -0.12, "growth_for_these_energies": {"favours_the_defect": "most", "chemical_potentials_from_elements_at_0_K_eV": {"Li": -1.77, "Hg": -0.32}, "in_equilibrium_with": ["the phases into which the crystal would decompose, in its place", "elemental Te", "solid HgTe from the Materials Project", "solid Li₂Te from the Materials Project"]}}, "structure": {"cell": {"a": 8.719, "b": 7.549, "c": 7.193}, "sites": [["Hg", "2a", 0, 0.1658, 0], ["Zn", "2a", 0, 0.8273, 0.4953], ["Zn", "4b", 0.2496, 0.335, 0.4935], ["Te", "2a", 0, 0.1617, 0.3906], ["Te", "2a", 0, 0.8155, 0.8617], ["Te", "4b", 0.2388, 0.6594, 0.3604]], "relaxed_in": "r²SCAN+rVV10", "starting_structure": "a calculated one from the Alexandria database"}, "ground_state": {"method": "r²SCAN+rVV10", "program": "our DFT code", "energy_above_hull_meV_per_atom": 9, "magnetic_order": "none"}, "notes_on_the_results": {"notes": ["Aligned by the mean electrostatic potential, HSE06's valence-band top lies 0.24 eV below r²SCAN+rVV10's, and its conduction-band bottom 0.23 eV above r²SCAN+rVV10's, whose gap is 1.18 eV with the supercell's settings. These values leave out spin–orbit coupling, which narrows the ground state's gap by 0.25 eV. Unless it is said below, a deep level stays put while those edges move, so its depth changes by that edge's shift.", "The level (0/−1) is shallow: no deeper state of its hole was found by a search that began in PBEsol, and a hydrogen-like model with a calculated band mass of 0.51 free-electron masses binds it by roughly 0.049 eV.", "At a charge of −1, it has 4 Te at 2.72 Å, where Hg had 4 Te at 2.82 Å.", "These energies put the crystal 9 meV per atom above its competing phases of other formulas, which is within the functional's error, so it is taken as level with them, which narrows the chemical potentials' range or fixes them.", "With the Fermi level less than 0.94 eV below the conduction-band bottom its energy is below zero, so it would form until it had pushed the Fermi level back."]}, "run_times": {"this_property": ["Our DFT code, r²SCAN single point, 2 runs (16 atoms): 12 s (24 k-points) and 52 s (96 k-points) on 4 vCPUs.", "Our DFT code, r²SCAN single point with band energies (16 atoms, 24 k-points, bands at 54 k-points): 18 s on 16 vCPUs (AMD EPYC).", "Our DFT code, r²SCAN single point with band energies, 2 runs (16 atoms): 21 s (54 k-points, bands at 4 k-points) and 34 s (24 k-points, bands at 9 k-points) on 4 vCPUs.", "Our DFT code, HSE06 single point with band energies (16 atoms, 36 k-points, bands at 2 k-points): 2.8 min on 32 vCPUs (AMD EPYC).", "Our DFT code, r²SCAN DFPT Γ-point phonons, permittivity and Born charges with their ground state (16 atoms, 48 k-points, 180-point k-mesh for the density and further k-points of its own for the field's response): 13 min on 16 vCPUs (Intel Xeon).", "pydefect, finite-size charge corrections, 7 runs: 2 to 3 s each on 4 vCPUs (AMD EPYC), summing to 20 s.", "Its runs, timed or not, include those on the perfect crystal, and any on an element, but not those behind its hull of competing phases."]}}